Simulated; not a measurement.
{"material": "amorphous Zr₈₂Al₁₂La₆ oxide", "family": "amorphous high-κ oxides", "design": {"base": "Zr", "second": "La", "second_percent": 6, "third": "Al", "third_percent": 12, "fourth": null, "fourth_percent": 0, "nitrogen": 0}, "nominal_atomic_percent": {"Al": 4.12, "La": 2.06, "O": 65.64, "Zr": 28.18}, "method": "One cell of this glass, which learned potentials quenched from the melt and DFT then relaxed. One cell's values scatter about the glass's. Springs kept the hot anions from pairing. So fast a quench leaves more disorder than a real glass has, and the composition may really crystallise or unmix. VASP then calculated the cells in r²SCAN+rVV10 at one k-point, without spin. A cell counts as relaxed if no force is over 0.15 eV/Å. A learned potential proposes how the ions follow a strain or a field, and directions in which it slides are pinned. That can leave one cell's modulus a fifth too high. The moduli are Voigt's averages, an upper bound. Neighbours are counted within 1.32 times the cation's usual distance to its three nearest anions, and their means are over the cations. The mean bond length averages each kind of bond's median. The formation energy is from the elements' crystals and molecules, whose runs had their own cutoff and k-meshes, with no correction. The electrons' responses are plain r²SCAN's. The spectrum is of independent electrons on a finer mesh, with the empty bands raised by HSE06's shift. Tauc's line is fitted where α is 30,000 to 200,000 per cm, and no gap is given where it ends well below the cells' lowest transitions. The index is at 633 nm, from ε∞ in a finite field, with that spectrum's dispersion.", "check_against_measurements": {"summary": "Against measurements on dense films and bulk glasses of oxides and oxynitrides, this method's mean error, and its root-mean-square error in a change, were: density 1% low and 5% (45 cases); Young's modulus 18% low and 21% (29 cases); index 1% high and 3% (34 cases); dielectric constant κ 3% low and 37% (76 cases); Tauc gap 13% low and 23% (31 cases, and 1 with no value). Over amorphous materials of all sorts, they were 1% high and 2% for 50 bond lengths, and 1% high and 13% for 53 coordination numbers. No formation energy or thermal conductivity was compared.", "properties": {"density": {"bar": "met", "least_change_taken_as_resolved": "12%"}, "Young's modulus": {"bar": "missed, with an error in a change of 21% (23% among films), against a bar of 11% and 64% for predicting no change", "least_change_taken_as_resolved": "26%"}, "refractive index": {"bar": "missed, with an error in a change of 4.1% among films, against a bar of 3.5% and 19% for predicting no change", "least_change_taken_as_resolved": "7%"}, "dielectric constant κ": {"bar": "missed, with an error in a change of 37% (45% among films), against a bar of 15% and 90% for predicting no change", "least_change_taken_as_resolved": "57%"}, "Tauc gap": {"bar": "missed, with an error in a change of 23%, against a bar of 9% and 39% for predicting no change", "least_change_taken_as_resolved": "26%"}, "mean bond length": {"bar": "missed, with an error in a change of 2.7% among films, against a bar of 2% and 22% for predicting no change", "least_change_taken_as_resolved": "4%"}, "mean coordination number": {"bar": "missed, with an error in a change of 13% (15% among films), against a bar of 10% and 69% for predicting no change", "least_change_taken_as_resolved": "17%"}}}, "known_limit": "In the comparison with measurements, five of nine films with much La or Zr had a calculated κ of 1.6 to 1.8 times the measured one, though two of LaLuO₃ had a third too little. So a rise in κ that comes from adding either may not be real.", "atoms_in_the_cell": {"Al": 4, "La": 2, "O": 65, "Zr": 28}, "density_g_per_cm3": 5.428, "youngs_modulus_gpa": 159.773, "mean_coordination": 6.5, "mean_bond_length_angstrom": 2.129, "formation_energy_ev_per_atom": -3.64, "bulk_modulus_gpa": 141.89, "shear_modulus_gpa": 60.874, "failures": [], "structure_from_the_learned_potential": {"cubic_cell_side_angstrom": 10.683, "positions_angstrom": {"Al": [[1.734, 8.207, 1.304], [10.297, 1.287, 10.016], [4.654, 7.931, 8.123], [8.523, 8.344, 8.191]], "La": [[3.521, 5.77, 0.473], [1.591, 9.435, 8.744]], "O": [[8.226, 3.057, 3.608], [9.192, 10.606, 2.375], [5.393, 5.951, 1.99], [0.094, 2.759, 4.906], [8.134, 9.966, 7.584], [0.11, 0.602, 8.313], [2.81, 9.435, 0.535], [4.276, 0.274, 5.157], [7.876, 8.114, 9.858], [8.756, 0.226, 10.08], [2.696, 5.414, 4.845], [3.773, 1.014, 0.277], [6.322, 1.083, 6.844], [0.436, 10.474, 0.142], [5.601, 6.417, 7.634], [1.251, 9.437, 2.638], [3.644, 4.413, 7.468], [3.188, 2.844, 4.574], [3.227, 0.374, 2.932], [8.404, 9.457, 4.561], [9.226, 5.267, 8.565], [10.169, 8.254, 8.887], [10.097, 5.052, 0.247], [3.215, 8.263, 4.677], [0.265, 5.394, 5.153], [8.084, 8.394, 1.71], [6.008, 8.8, 4.198], [7.326, 5.764, 3.97], [2.154, 0.109, 6.585], [9.828, 2.297, 0.965], [6.785, 0.818, 4.311], [2.984, 7.278, 2.171], [3.811, 1.832, 8.212], [1.386, 2.108, 10.297], [5.581, 8.578, 1.66], [10.449, 4.1, 2.747], [5.066, 7.743, 9.955], [0.285, 0.291, 4.568], [5.476, 9.086, 6.989], [8.027, 7.541, 6.7], [0.762, 8.561, 5.409], [5.096, 6.108, 4.936], [2.214, 4.503, 2.04], [6.091, 0.433, 9.758], [1.686, 4.694, 9.918], [6.213, 4.087, 6.609], [9.971, 7.145, 3.412], [3.913, 9.679, 8.778], [4.289, 3.749, 9.985], [3.008, 7.64, 7.42], [0.039, 7.781, 0.814], [1.209, 2.057, 2.457], [6.703, 2.931, 9.086], [5.717, 3.298, 4.334], [0.794, 6.098, 7.578], [7.946, 5.456, 1.497], [9.247, 2.587, 9.197], [5.842, 0.499, 1.833], [6.676, 5.423, 9.971], [8.87, 1.79, 6.591], [7.154, 3.062, 0.953], [0.989, 3.085, 7.347], [8.536, 4.607, 5.815], [4.876, 3.014, 1.997], [2.002, 7.291, 10.182]], "Zr": [[8.352, 4.134, 10.315], [4.332, 0.274, 7.189], [6.808, 7.066, 0.638], [9.306, 5.386, 3.777], [0.275, 1.281, 6.426], [0.76, 3.681, 0.902], [9.378, 9.197, 0.334], [2.482, 3.165, 8.751], [4.84, 1.507, 3.478], [7.4, 2.644, 5.469], [1.854, 6.962, 5.95], [7.8, 1.137, 8.542], [6.929, 6.075, 5.983], [10.245, 4.571, 6.974], [2.051, 0.573, 1.231], [7.096, 9.844, 2.789], [4.779, 9.766, 0.048], [5.479, 2.164, 0.128], [0.26, 6.392, 9.647], [1.546, 3.927, 3.94], [10.191, 9.053, 3.793], [5.526, 4.544, 8.51], [6.535, 4.267, 2.518], [4.621, 7.468, 3.409], [4.254, 4.309, 5.523], [6.938, 9.885, 5.889], [2.382, 10.082, 4.569], [9.893, 1.843, 3.006]]}}, "structure_relaxed_by_dft": {"cubic_cell_side_angstrom": 10.678, "positions_angstrom": {"Al": [[1.729, 8.201, 1.304], [10.289, 1.291, 10.02], [4.649, 7.924, 8.123], [8.526, 8.34, 8.176]], "La": [[3.517, 5.767, 0.489], [1.587, 9.438, 8.753]], "O": [[8.223, 3.044, 3.602], [9.177, 10.593, 2.366], [5.396, 5.946, 1.99], [0.087, 2.771, 4.921], [8.135, 9.96, 7.571], [0.113, 0.608, 8.318], [2.798, 9.431, 0.534], [4.294, 0.265, 5.16], [7.883, 8.098, 9.842], [8.753, 0.223, 10.07], [2.691, 5.404, 4.839], [3.764, 1.014, 0.275], [6.321, 1.092, 6.835], [0.425, 10.481, 0.153], [5.592, 6.414, 7.629], [1.256, 9.435, 2.636], [3.636, 4.42, 7.469], [3.189, 2.831, 4.57], [3.228, 0.374, 2.935], [8.398, 9.454, 4.555], [9.228, 5.259, 8.556], [10.174, 8.245, 8.867], [10.097, 5.057, 0.248], [3.215, 8.261, 4.676], [0.258, 5.403, 5.143], [8.069, 8.385, 1.7], [6.008, 8.792, 4.196], [7.317, 5.769, 3.963], [2.161, 0.113, 6.583], [9.817, 2.293, 0.959], [6.78, 0.818, 4.3], [2.977, 7.279, 2.179], [3.829, 1.839, 8.218], [1.383, 2.105, 10.293], [5.57, 8.578, 1.663], [10.439, 4.092, 2.739], [5.061, 7.726, 9.956], [0.283, 0.307, 4.555], [5.477, 9.079, 6.993], [8.029, 7.538, 6.688], [0.76, 8.567, 5.415], [5.086, 6.106, 4.936], [2.215, 4.497, 2.044], [6.087, 0.426, 9.745], [1.692, 4.691, 9.919], [6.205, 4.088, 6.609], [9.976, 7.159, 3.405], [3.921, 9.669, 8.786], [4.286, 3.753, 9.988], [3.001, 7.648, 7.415], [0.039, 7.792, 0.812], [1.207, 2.063, 2.462], [6.697, 2.926, 9.08], [5.715, 3.294, 4.337], [0.808, 6.068, 7.568], [7.951, 5.452, 1.506], [9.241, 2.581, 9.19], [5.834, 0.5, 1.822], [6.681, 5.419, 9.966], [8.871, 1.8, 6.594], [7.15, 3.064, 0.947], [0.987, 3.077, 7.356], [8.521, 4.602, 5.803], [4.876, 3.01, 1.997], [2.004, 7.287, 10.185]], "Zr": [[8.354, 4.133, 10.307], [4.336, 0.273, 7.195], [6.804, 7.059, 0.629], [9.3, 5.404, 3.753], [0.279, 1.282, 6.428], [0.76, 3.681, 0.905], [9.368, 9.191, 0.332], [2.488, 3.169, 8.752], [4.835, 1.507, 3.485], [7.393, 2.641, 5.476], [1.85, 6.958, 5.947], [7.792, 1.132, 8.54], [6.923, 6.074, 5.979], [10.236, 4.55, 6.95], [2.046, 0.575, 1.237], [7.094, 9.845, 2.781], [4.767, 9.761, 0.058], [5.479, 2.158, 0.13], [0.274, 6.37, 9.623], [1.542, 3.919, 3.935], [10.195, 9.065, 3.802], [5.528, 4.54, 8.513], [6.536, 4.257, 2.521], [4.625, 7.463, 3.41], [4.247, 4.305, 5.525], [6.928, 9.879, 5.873], [2.387, 10.078, 4.571], [9.876, 1.842, 3.002]]}}, "run_times": ["melt and quench on the learned potential PET-MAD-S 1.6 (with VASP's single points, to correct its pressure), 6 runs (99 atoms): 7,143 to 8,344 s each on 4 vCPUs (AMD EPYC).", "r²SCAN+rVV10 relaxation in VASP, 6 runs (99 atoms): 379 to 724 s each on 16 vCPUs (AMD EPYC, Intel Xeon).", "r²SCAN response to a field in VASP, 4 runs (99 atoms): 2,127 to 3,763 s each on 16 vCPUs (AMD EPYC).", "r²SCAN+rVV10 force constants in VASP, 4 runs (99 atoms): 648 to 845 s each on 16 vCPUs (AMD EPYC, Intel Xeon).", "r²SCAN+rVV10 elastic constants in VASP, 6 runs (99 atoms): 832 to 1,613 s each on 16 vCPUs (AMD EPYC, Intel Xeon).", "HSE06 levels in VASP, 4 runs (99 atoms): 295 to 524 s each on 16 vCPUs (AMD EPYC, Intel Xeon).", "r²SCAN optical spectrum in VASP, 4 runs (99 atoms): 562 to 1,600 s each on 16 vCPUs (Intel Xeon)."]}